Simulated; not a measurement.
{"formula": "WTe2", "space_group": "P-6m2", "property": "large polarons", "method": {"name": "r²SCAN+rVV10, by Fröhlich's model and Feynman's solution of it, from the band masses, the Born charges and the vibrations at Γ, with the response to a field in r²SCAN", "program": "dft", "known_error": "In our tests on six simple semiconductors and halides, the electrons' coupling lay within 20% of the value that follows from measurements in five (listed by Devreese, arXiv:cond-mat/0004497) and was half of it in CuCl (whose measured phonon we took from memory), and holes, edges of d or f bands and compounds of Pb, Bi or Po weren't tested."}, "notes": ["Spin–orbit coupling is left out. Where an edge is made of the levels of W or Te, other than s levels, it can change that carrier's mass severalfold, and the other values change with the mass.", "Masses are in electron masses, at the polar phonons' energy from each band edge, and α is the Fröhlich coupling. The model leaves out short-range forces, which can trap a carrier whatever its α.", "Here k is in the reciprocal vectors of the cell that is given.", "The remaining notes are on the crystal's structure and ground state.", "Without spin–orbit coupling, a narrow gap in r²SCAN+rVV10 of a compound of Sb, Te, Hg or Tl can be too wide as well as too narrow.", "With spin–orbit coupling a gap in r²SCAN+rVV10 is usually too narrow, so it needn't be nearer the real one than the gap without."], "caution": "Some of these results are doubtful; see the notes after them.", "values": {"electron_frohlich_coupling": 0.05, "electron_polaron_binding_meV": 1.3, "electron_polaron_mass_m_e": 0.48, "hole_frohlich_coupling": 0.055, "hole_polaron_binding_meV": 1.4, "hole_polaron_mass_m_e": 0.53, "mean_longitudinal_polar_phonon_meV": 26}, "structure": {"cell": {"a": 3.538, "c": 22.061}, "sites": [["W", "1a", 0, 0, 0], ["W", "2h", "1/3", "2/3", 0.3222], ["Te", "2g", 0, 0, 0.2406], ["Te", "2g", 0, 0, 0.4038], ["Te", "2h", "1/3", "2/3", 0.0816]], "relaxed_in": "r²SCAN+rVV10", "starting_structure": "a calculated one from the Alexandria database"}, "ground_state": {"method": "r²SCAN+rVV10", "program": "dft", "energy_above_hull_meV_per_atom": 42, "magnetic_order": "none"}, "notes_on_the_results": {"notes": ["ε∞ is 13.54 and ε₀ is 14.2, and 1/ε∞ − 1/ε₀, as a mean over directions, is 0.00317. The longitudinal polar modes that screen most lie between 25 and 30 meV.", "Electrons, at a point near k = (0.2, 0.19, 0): the conductivity mass is 0.47, and α uses ⟨√m⟩² = 0.48. Summed over the polar modes, α is 0.05, and with a mean phonon of 26 meV the length √(ħ/2mω) is 17.5 Å. The polaron is bound by 1.3 meV, and its mass is 0.48.", "Holes, at H: the conductivity mass is 0.52, and α uses ⟨√m⟩² = 0.57. Summed over the polar modes, α is 0.05, and with a mean phonon of 26 meV the length √(ħ/2mω) is 16.0 Å. The polaron is bound by 1.4 meV, and its mass is 0.53. With the band's anisotropy, the coupling is taken to add to the polaron's mass as α = 0.06 would in a round band. By direction and band, the masses run from about 0.39 to 1.7 or more, so one mass stands for them only roughly. Another valley at A, 0.05 eV further from the gap, is left out.", "The lowest vibration at Γ, at 6 cm⁻¹, is too near zero to tell whether the crystal would distort.", "In this method a strain lowers the structure's energy, so it is mechanically unstable, and these values are for it undistorted.", "With so narrow a calculated gap, ε∞ and a light band's mass can be far off, and the polarons' values with them.", "The remaining notes are on the crystal's structure and ground state.", "The crystal lies 42 meV per atom above another structure of this formula, one from the Materials Project in space group Pmn2_1."]}, "run_times": {"this_property": ["r²SCAN+rVV10 finite-difference Γ-point phonons with their ground state (9 atoms, 162 k-points): 2.4 min on 16 vCPUs (AMD EPYC).", "r²SCAN DFPT permittivity and Born charges with their ground state (9 atoms, 162 k-points, 1,936-point k-mesh for the field's response in a reduced basis): 6.2 min on 16 vCPUs (AMD EPYC).", "r²SCAN+rVV10 single point with band energies (9 atoms, 49 k-points, bands at 99 k-points): 16 s on 16 vCPUs (Intel Xeon).", "r²SCAN+rVV10 single point with band energies, 8 runs (9 atoms, 49 k-points): from 8 s (bands at 3 k-points) to 40 s (bands at 57 k-points) on 4 vCPUs (Intel Xeon), summing to 1.9 min.", "Together these used 2.5 vCPU-hours."]}}